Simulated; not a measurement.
{"material": "amorphous Ni₅₄Si₂₇Zr₁₉", "nominal_atomic_percent": {"Ni": 54.0, "Si": 27.0, "Zr": 19.0}, "how_its_cells_were_made": "The learned potential PET-MAD-S 1.6 cooled 6 melts of about 100 atoms (starting temperature 2000 to 2300 K) at 22 to 26 K/ps, with its pressure corrected to DFT's, to 45% of their starting temperature, and then to 300 K in a few ps. VASP, in r²SCAN at one k-point, without spin, then relaxed each glass's atoms and volume at 0 K. So fast a quench leaves more disorder than a real glass has, and the composition may really crystallise or unmix.", "cell": "Number 2 of 6. One cell's values scatter about the glass's.", "atoms_in_the_cell": {"Ni": 54, "Si": 27, "Zr": 19}, "structure": {"method": "A learned potential's quench, relaxed in r²SCAN by VASP.", "cubic_cell_side_angstrom": 10.952, "positions_angstrom": {"Ni": [[6.68, 6.09, 0.54], [5.69, 8.34, 10.91], [6.29, 0.27, 2.62], [9.18, 10.84, 10.6], [7.1, 2.12, 9.92], [0.09, 10.9, 1.29], [4.41, 7.82, 8.48], [1.78, 6.51, 6.81], [8.53, 7.55, 5.99], [0.69, 9.39, 4.82], [6.73, 8.61, 2.63], [2.01, 10.04, 0.3], [2.89, 1.47, 10.28], [10.29, 0.9, 5.12], [4.78, 2.77, 6.52], [7.81, 9.0, 9.77], [5.21, 1.79, 0.79], [9.61, 4.61, 6.33], [9.72, 5.53, 3.95], [1.62, 0.42, 3.61], [3.01, 1.26, 5.59], [1.97, 2.9, 2.73], [10.63, 1.93, 2.83], [0.17, 8.29, 7.28], [2.13, 4.1, 10.07], [9.14, 6.18, 1.5], [6.8, 4.69, 9.53], [1.04, 7.06, 4.2], [4.12, 10.09, 7.15], [8.75, 6.34, 10.08], [1.88, 7.6, 9.18], [4.91, 4.27, 2.25], [4.96, 5.98, 4.27], [8.79, 9.82, 1.8], [5.17, 9.46, 4.39], [1.08, 2.14, 8.7], [2.49, 7.7, 1.19], [9.55, 1.81, 9.09], [9.69, 10.02, 8.38], [3.2, 8.01, 3.65], [7.95, 5.91, 7.76], [7.43, 5.44, 5.42], [3.49, 3.87, 4.62], [8.55, 0.74, 6.72], [8.95, 3.82, 1.77], [4.18, 7.83, 5.92], [2.41, 10.14, 8.92], [10.64, 4.91, 0.25], [6.0, 0.98, 7.65], [4.9, 7.05, 2.06], [0.37, 6.62, 1.95], [0.98, 4.65, 4.77], [6.77, 1.78, 5.14], [6.77, 2.77, 2.85]], "Si": [[1.09, 2.35, 4.79], [9.15, 7.78, 8.31], [1.45, 6.15, 10.84], [3.5, 8.64, 10.38], [7.79, 0.25, 8.82], [1.13, 8.89, 2.51], [3.34, 3.19, 0.85], [6.6, 3.7, 0.69], [5.85, 3.86, 4.78], [6.5, 7.63, 4.8], [10.65, 6.51, 5.88], [2.39, 0.91, 1.55], [10.31, 2.56, 7.05], [6.53, 6.98, 9.21], [7.96, 7.89, 0.86], [2.92, 5.62, 8.54], [10.27, 10.63, 3.32], [8.86, 3.76, 10.22], [2.42, 8.64, 7.15], [9.64, 9.62, 6.12], [3.4, 1.23, 7.91], [0.39, 0.1, 9.78], [2.98, 9.98, 4.9], [6.83, 10.16, 0.72], [2.92, 6.04, 5.07], [5.18, 0.35, 5.66], [0.04, 4.27, 2.59]], "Zr": [[4.7, 3.2, 9.23], [7.72, 10.44, 4.45], [7.15, 5.58, 2.9], [0.94, 0.19, 6.94], [5.04, 10.83, 9.73], [2.61, 5.43, 2.46], [0.34, 2.48, 0.32], [4.19, 9.7, 1.91], [4.35, 1.74, 3.4], [10.87, 5.36, 8.57], [7.57, 3.21, 7.44], [8.35, 1.45, 1.39], [2.23, 3.61, 6.93], [6.65, 9.07, 7.25], [8.9, 3.02, 4.45], [5.23, 5.62, 7.01], [10.63, 8.41, 10.78], [4.29, 5.94, 10.8], [9.46, 7.96, 3.48]]}}, "density": {"method": "The volume that VASP's r²SCAN gave after the learned potential's quench.", "known_error": "Against 31 measured amorphous metals it was 3% high on average, and its root-mean-square error in a change was 9%.", "g_per_cm3": 7.15}, "resistivity": {"method": "Calculated by the Kubo–Greenwood formula, in r²SCAN without spin, by our plane-wave PAW DFT code, at 500 eV on a shifted 3×3×3 mesh. The formula's delta function is broadened to a half-width of 0.1 eV at 1/e of its height. The conductivity is averaged over the axes. The structure is VASP's relaxed one, with no thermal motion, so the temperature enters only by the Fermi function. Spin–orbit coupling, localisation beyond the cell, and a real sample's impurities, voids and surfaces are left out.", "known_error": "It narrowly missed our bar on 93 measured amorphous metals with under 40% of Mn, Fe and Co. It was about 10% low on average, and the root-mean-square error of the logarithm was 26% (32% among films), against 53% for one constant. By a split made afterwards, the 71 that are based on transition metals give 21% against 28%, with 83% of clearly different pairs in the right order, where our bar is 85%. All ten that measure over 300 µΩ cm came out at 0.4 to 0.7 of that. Only one of the 93 held nitrogen, and none was a boride or phosphide of an early transition metal.", "cautions": ["Some of these results are doubtful; see the notes after them."], "at_300_k_microohm_cm": 224.0, "at_other_broadenings_microohm_cm": {"0.05 eV": 234.0, "0.2 eV": 208.0, "0.4 eV": 203.0}, "notes_on_the_results": {"cautions": ["In this cell, the program found no broadening at which the conductivity is level at 300 K.", "The ten checked alloys that were calculated at over 200 µΩ cm came out at 0.5 to 1.4 of their measured values, and mostly too low."]}}, "density_of_states": {"method": "Our sums over the same levels, in r²SCAN without spin, by our plane-wave PAW DFT code, each broadened by exp(−x²/s²) with s = 0.15 eV, and counting both spins.", "known_error": "It wasn't checked against measurements. A measured Sommerfeld coefficient is larger than the bare one, by the electrons' coupling to vibrations and spins.", "at_the_fermi_level_per_ev_and_atom": 0.52}, "run_times": ["r²SCAN ground state and Kubo–Greenwood sums in our DFT code (100 atoms): 171 s on 16 vCPUs (AMD EPYC)."]}